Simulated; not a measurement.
{"formula": "Sr3Co4Ge4", "space_group": "I-43m", "property": "plasma frequency and Fermi velocity", "method": {"name": "r²SCAN", "program": "The DFT code and BoltzTraP2 26.3.1", "known_error": "In our tests on 28 metals, its plasma frequencies missed the measured ones by 13% in the median and were mostly too high, most of all in the magnets Fe and FeSn, at 1.7 and 2.6 times the measured."}, "notes": ["BoltzTraP2 interpolated the bands from 146 irreducible k-points. The sums over the Fermi surface are at 300 K, without spin–orbit coupling. The plasma frequency is Drude's, unscreened. All electrons are taken to have one mean free path λ, which isn't calculated. Correlations that make electrons heavier are left out.", "These are the figures of the magnetic order that is given, and can change much with that order.", "The remaining notes are on the crystal's structure and ground state.", "r²SCAN puts the magnetic metals Cr, Fe and Co too low in energy beside many of their compounds, so one that has been made can seem unstable, most of all where that element is among its competing phases.", "r²SCAN can give a metal moments that are too large, or that the real one lacks, and can choose the wrong order."], "caution": "Some of these results are doubtful; see the notes after them.", "structure": {"cell": {"a": 7.496}, "sites": [["Sr", "6b", 0, 0.5, 0.5], ["Co", "8c", 0.1299, 0.1299, 0.1299], ["Ge", "8c", 0.3127, 0.3127, 0.3127]], "relaxed_in": "r²SCAN", "starting_structure": "a calculated one from the Alexandria database"}, "values": {"plasma_frequency_eV": 1.19, "rms_fermi_velocity_1e5_m_per_s": 2.12, "resistivity_times_mean_free_path_1e-16_ohm_m2": 81.4}, "ground_state": {"method": "r²SCAN", "program": "dft", "energy_above_hull_meV_per_atom": 84, "magnetic_order": "antiferromagnetic"}, "notes_on_the_results": {"notes": ["On their own k-mesh, these sums have 0.23 states per eV and atom at the Fermi level.", "In this method it has few carriers, whose number rests on a slight overlap of the bands, so these figures are only rough."]}, "run_times": {"this_property": ["r²SCAN single point with band energies, 7 runs (22 atoms, 256 k-points, spin-polarised): from 25 s (bands at 19 k-points) to 5.6 min (bands at 320 k-points) on 16 vCPUs (AMD EPYC), summing to 18 min.", "BoltzTraP2, band interpolation and Boltzmann transport, 4 runs (22 atoms, 22 bands): from 4 s (19 irreducible k-points) to 7 s (146 irreducible k-points) on 4 vCPUs, summing to 20 s.", "Together these used 4.9 vCPU-hours."]}}